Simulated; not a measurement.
{"formula": "SmRhIn2", "space_group": "Cmcm", "property": "relaxed structure and formation energy", "method": {"name": "r²SCAN", "program": "our DFT code", "known_error": "On compounds of trivalent lanthanides with 4f in the core in our tests, it missed measured volumes by 1.5% and five formation enthalpies by 0.1 eV per atom on average. Its competing phases and elements may have used one too. Put on one zero, their energies agreed within 0.13 meV per atom in nine of ten, but about one magnetic run in fifty ended in another state."}, "notes": ["A learned potential took the relaxation's first steps, and DFT finished it. No distortion of lower symmetry was looked for, except any that an order of spins or orbitals brings, so the crystal may be unstable against one.", "The hull is built from a list of measured and predicted phases of these elements, in the same method. Most of those were relaxed by a learned potential and then loosely by DFT, which in a few left the potential's cell as it was.", "The states at the Fermi level are averaged over about 0.1 eV.", "Our list of phases has no other structure of this formula, so none was compared.", "Sm is calculated as trivalent, with its 4f electrons held in the core, so their moment and levels are left out. Its PAW file is pslibrary's, regenerated with an added f projector that was set by agreement with VASP.", "Holding 4f in the core leaves false steps in formation energy from one lanthanide to the next. The energy above the hull mostly cancels these steps. A frozen 4f shell overstates the lanthanides' contraction. In our r²SCAN tests against measured cells, insulators' volumes were typically 2% too large with Pr or Nd and 1 to 2% too small with Dy to Tm, against 0.5% too large with Y, La or Lu."], "structure": {"cell": {"a": 4.433, "b": 10.182, "c": 7.839}, "sites": [["Sm", "4c", 0, 0.0674, 0.25], ["Rh", "4c", 0, 0.7868, 0.25], ["In", "8f", 0, 0.3546, 0.051]], "relaxed_in": "r²SCAN", "before_relaxation": {"source": "a measured one from the Crystallography Open Database", "space_group": "Cmcm", "cell": {"a": 4.381, "b": 10.093, "c": 7.883}, "sites": [["Sm", "4c", 0, 0.0667, 0.25], ["Rh", "4c", 0, 0.7854, 0.25], ["In", "8f", 0, 0.3549, 0.0508]]}}, "values": {"formation_energy_eV_per_atom": -0.735, "energy_above_hull_meV_per_atom": 0, "band_gap_eV": 0.0, "states_at_fermi_level_per_eV_per_atom": 0.53, "unenhanced_sommerfeld_coefficient_mJ_per_K2_per_mol_of_atoms": 1.26, "density_g_per_cm3": 9.07, "volume_Å3_per_atom": 22.11, "magnetic_order_without_4f_moments": "none", "dimensions_of_bonding": 3, "is_polar": false, "nearest_neighbours_Å": {"Rh–In": 2.76, "Sm–Rh": 2.86}, "neighbours": {"Sm": "3 Rh (1 at 2.86 and 2 at 3.15 Å) and 10 In (2 at 3.31, 4 at 3.33 and 4 at 3.47 Å)", "Rh": "6 In (2 at 2.76 and 4 at 2.80 Å) and 3 Sm (1 at 2.86 and 2 at 3.15 Å)", "In": "3 Rh (1 at 2.76 and 2 at 2.80 Å), 4 In (1 at 3.07, 1 at 3.12 and 2 at 3.18 Å) and 5 Sm (1 at 3.31, 2 at 3.33 and 2 at 3.47 Å)"}, "lowest_mixture_of_other_formulas": [{"formula": "SmRhIn", "space_group": "Pnma", "share_of_atoms": 0.562, "formation_energy_eV_per_atom": -0.832, "structure_is_by_analogy": true}, {"formula": "SmRhIn5", "space_group": "P4/mmm", "share_of_atoms": 0.438, "formation_energy_eV_per_atom": -0.574, "structure_is_from": "the Materials Project"}], "energy_above_that_mixture_meV_per_atom": -16}, "measured": ["Measured at an unlisted temperature: a = 4.381 Å, b = 10.093 Å and c = 7.883 Å (Zeitschrift für Naturforschung B 57, 798, 2002; COD 7222785). The relaxed volume is 1.5% larger. In the measured cell, the relaxed fractional coordinates put every atom within 0.02 Å of its measured place.", "Measured: volume 21.79 Å³/atom (diffraction)."], "notes_on_the_results": {"notes": ["The formation energy is relative to rhombohedral Sm, fcc Rh and tetragonal In.", "The SmRhIn in the mixture lies 6 meV per atom below a measured form, which is in space group P-62m (COD 1534768).", "The relaxed crystal is itself among the listed phases, one from the Materials Project, and the Materials Project or the COD lists a sample in its space group.", "No lower state came from starting with parallel or opposed spins."]}, "run_times": {"relaxation_and_ground_state": ["Our DFT code, r²SCAN single point, 8 runs (8 atoms): from 10 s (240 k-points, light settings) to 31 s (240 k-points, spin-polarised, light settings) on 4 vCPUs (AMD EPYC), summing to 2.4 min.", "Our DFT code, r²SCAN single point, 4 runs (16 atoms, spin-polarised, light settings): from 10 s (120 k-points) to 21 s (128 k-points) on 16 vCPUs (AMD EPYC), summing to 61 s.", "Our DFT code, r²SCAN relaxation (8 atoms, 240 k-points, 6 steps): 8 s on 16 vCPUs (AMD EPYC).", "Our DFT code, r²SCAN single point with band energies (8 atoms, 240 k-points, bands at 244 k-points): 11 s on 16 vCPUs (AMD EPYC).", "Together these used 31 vCPU-minutes."]}}